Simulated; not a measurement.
{"formula": "Zr2MnGa", "space_group": "P4/mmm", "property": "orbital make-up of the electronic states", "method": {"name": "r²SCAN, with Löwdin's projections of the states", "program": "our DFT code", "known_error": "In our tests on 61 crystals, our DFT code and VASP agreed within 0.05 eV on a centre and 1 point on a share nine times in ten, but another choice of orbitals often changes a share by 10 to 60% of itself, and typically moves a centre by 0.1 eV, or by 0.3 for an early metal's d and 0.7 for a metal's p."}, "notes": ["Our DFT code projects the states on free atoms' orbitals, made orthogonal by Löwdin's method, and our own script averages over energy, so counts and shares are approximate.", "A shell's centre is the mean energy of the middle 80% of its filled states, over all its element's atoms, and its marks are the means around their 10% and 90% points. Its count includes its share of the bonds, so a formally empty shell has one too.", "Energies are from the Fermi level, and states are counted down to −12 eV, or −17 for Zr 4d, Ga 4s and Ga 4p. A shell may have gaps between its marks, so its centre is a mean and needn't be a level. Weight in a distant band can pull a mark far out, and the centre too.", "Densities of states are of both spins, and are converged to about 5%, except beside narrow peaks and in dips. Those at the Fermi level are averaged over about 0.1 eV, so beside a steep edge they take in its tail.", "The rest of the states lies in shells that aren't named, such as most elements' outer s, or in no orbital, as between the atoms. Most metals' empty p shells aren't projected on, so their neighbours' counts and shares take in part of that weight.", "The remaining notes are on the crystal's structure and ground state.", "r²SCAN can give a metal moments that are too large, or that the real one lacks, and can choose the wrong order."], "caution": "The crystal's structure or ground state is in some doubt; see the notes after the results.", "values": {"filled_shells": {"Zr 4d": {"electrons_per_atom": 3.2, "centre_eV": -1.71, "lower_mark_eV": -4.3, "upper_mark_eV": -0.3}, "Mn 3d": {"electrons_per_atom": 5.5, "centre_eV": -2.68, "lower_mark_eV": -3.5, "upper_mark_eV": -1.0}, "Ga 4s": {"electrons_per_atom": 1.1, "centre_eV": -6.7, "lower_mark_eV": -8.6, "upper_mark_eV": -3.4}, "Ga 4p": {"electrons_per_atom": 2.3, "centre_eV": -2.63, "lower_mark_eV": -6.2, "upper_mark_eV": -0.7}}, "states_at_the_fermi_level_per_eV_per_atom": 0.55, "mean_states_per_eV_per_atom_in_ranges_from_the_fermi_level": {"−1.5 to 0 eV": 0.84, "−0.3 to 0 eV": 0.8, "0 to 0.3 eV": 0.4, "0 to 1.5 eV": 0.89}, "shares_at_the_fermi_level_percent": {"Zr 4d": 60, "Mn 3d": 19, "Ga 4p": 9, "Ga 4s": 1, "the rest": 12}, "states_at_the_fermi_level_per_eV_per_atom_of_its_element": {"Zr 4d": 0.65, "Mn 3d": 0.42, "Ga 4s": 0.018, "Ga 4p": 0.19}}, "structure": {"cell": {"a": 3.11, "c": 7.83}, "sites": [["Zr", "2g", 0, 0, 0.2522], ["Mn", "1c", 0.5, 0.5, 0], ["Ga", "1d", 0.5, 0.5, 0.5]], "relaxed_in": "r²SCAN", "starting_structure": "a calculated one from the Alexandria database"}, "ground_state": {"method": "r²SCAN", "program": "our DFT code", "energy_above_hull_meV_per_atom": 142, "magnetic_order": "antiferromagnetic"}, "notes_on_the_results": {"notes": ["Within 1.5 eV of the Fermi level the density of states, per eV and atom and averaged over about 0.1 eV, is highest (1.73) at +1.30 eV. Within 1.5 eV of the Fermi level it is lowest (0.37) at +0.20 eV.", "The remaining notes are on the crystal's structure and ground state.", "The crystal's relaxation moved far from the starting structure."]}, "run_times": {"this_property": ["Our DFT code, r²SCAN single point with density of states (8 atoms, 363 k-points, 2,205-point k-mesh for the density of states, spin-polarised): 22 s on 16 vCPUs (Intel Xeon)."]}}